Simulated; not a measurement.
{"formula": "Nb4Rh5Bi5", "space_group": "I-4", "property": "electric field gradients and quadrupole couplings", "method": {"name": "r²SCAN", "program": "dft", "known_error": "In our tests on 74 crystals, 83 quadrupole couplings of various elements lay typically 10% from the measured ones, and within 25% four times in five, though small ones can be far off."}, "notes": ["The gradients are for atoms at rest. Vzz is the tensor's principal value of largest size. A coupling is the size of eQVzz/h, for the isotope's tabulated quadrupole moment Q (Stone, IAEA, INDC(NDS)-0833, 2021, and for Bi arXiv:2503.19488). A site's number counts its element's sites in the structure's order. The gradients are calculated with harder PAW data than usual, which can change the gradients at elements other than Bi by about a tenth.", "Spin–orbit coupling is left out, which can move the gradients at and beside Bi. In our tests it moved some heavy elements' by next to nothing, and Bi's in Bi₂Se₃ by over half."], "caution": "The crystal's structure or ground state is in some doubt; see the notes after the results.", "values": {"sites": {"Nb": {"Vzz_1e21_V_per_m2": 0.96, "asymmetry": 0.73, "isotope": "93Nb", "quadrupole_coupling_size_MHz": 7.45, "highest_NQR_line_MHz": 1.19}, "Rh1": {"Vzz_1e21_V_per_m2": -1.32, "asymmetry": 0.0}, "Rh2": {"Vzz_1e21_V_per_m2": -3.57, "asymmetry": 0.54}, "Bi1": {"Vzz_1e21_V_per_m2": 17.1, "asymmetry": 0.0, "Vzz_axis": "along c", "isotope": "209Bi", "quadrupole_coupling_size_MHz": 175, "highest_NQR_line_MHz": 29.1}, "Bi2": {"Vzz_1e21_V_per_m2": -20.5, "asymmetry": 0.59, "Vzz_axis": "at 86° to its shortest bond (to Rh)", "isotope": "209Bi", "quadrupole_coupling_size_MHz": 210, "highest_NQR_line_MHz": 33.9}}}, "structure": {"cell": {"a": 9.862, "c": 6.3}, "sites": [["Nb", "8g", 0.0968, 0.1988, 0.2568], ["Rh", "2a", 0, 0, 0], ["Rh", "8g", 0.1084, 0.7168, 0.4708], ["Bi", "2c", 0, 0.5, 0.25], ["Bi", "8g", 0.0861, 0.2207, 0.762]], "relaxed_in": "r²SCAN", "starting_structure": "a calculated one from the Open Quantum Materials Database"}, "ground_state": {"method": "r²SCAN", "program": "dft", "energy_above_hull_meV_per_atom": 0, "magnetic_order": "none"}, "notes_on_the_results": {"notes": ["By Löwdin's projections, Bi1's p orbital along the axis of Vzz holds 1.14 electrons, and the two across it 1.18 each on average; Bi2's p orbital along the axis of Vzz holds 1.20 electrons, and the two across it 1.12 each on average. These counts move charge from anions to cations, so they compare only between sites with like neighbours, and to about 0.03 electron. In our tests an imbalance of under 0.2 electron followed the gradient poorly.", "The remaining notes are on the crystal's structure and ground state.", "Spin–orbit coupling narrows the gap in r²SCAN little, if at all. In our tests on such compounds of Pb, Bi or Po, that gap was typically 20 to 30% narrower than HSE06's, which may itself be too wide."]}, "run_times": {"this_property": ["r²SCAN single point with electric field gradients (14 atoms, 160 k-points, 800 eV cutoff): 2.8 min on 4 vCPUs (Intel Xeon).", "r²SCAN single point (14 atoms, 160 k-points): 95 s on 4 vCPUs (Intel Xeon).", "Together these used 17 vCPU-minutes."]}}